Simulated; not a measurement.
{"formula": "CuHg(SeO3)2", "space_group": "P2_1/c", "property": "relaxed structure and ground state", "method": {"name": "PBEsol", "program": "dft", "in_general": "The crystal is relaxed with density functional theory in a plane-wave PAW code, using PBEsol, a GGA functional, with spin. DFT starts from a learned potential's guess (PET-MAD or PET-OMat) where that lies near the starting structure, and from the starting structure too where the guess goes far. A few collinear magnetic orders are tried wherever a moment survives, and the relaxation keeps the starting symmetry unless such an order lowers it. All this is at 0 K, for perfectly ordered crystals, without zero-point energy, spin–orbit coupling, a Hubbard U or long-range dispersion forces."}, "structure": {"cell": {"a": 7.543, "b": 10.582, "c": 7.385, "beta": 94.5}, "sites": [["Cu", "4e", 0.1842, 0.0865, 0.4838], ["Hg", "4e", 0.2389, 0.057, 0.0164], ["Se", "4e", 0.0674, 0.7209, 0.74], ["Se", "4e", 0.4466, 0.6048, 0.1845], ["O", "4e", 0.0396, 0.6235, 0.9213], ["O", "4e", 0.0476, 0.6149, 0.5602], ["O", "4e", 0.1397, 0.2097, 0.2893], ["O", "4e", 0.286, 0.0109, 0.7073], ["O", "4e", 0.3666, 0.0132, 0.3458], ["O", "4e", 0.4933, 0.6381, 0.41]], "relaxed_in": "PBEsol", "starting_structure": "a measured one from the Crystallography Open Database", "before_relaxation": {"space_group": "P2_1/c", "cell": {"a": 7.583, "b": 10.367, "c": 7.413, "beta": 95.01}, "sites": [["Cu", "4e", 0.1831, 0.082, 0.4806], ["Hg", "4e", 0.2398, 0.055, 0.0091], ["Se", "4e", 0.0682, 0.7185, 0.7444], ["Se", "4e", 0.4515, 0.6086, 0.1905], ["O", "4e", 0.0391, 0.6163, 0.9184], ["O", "4e", 0.0493, 0.6152, 0.5646], ["O", "4e", 0.1355, 0.2121, 0.2869], ["O", "4e", 0.293, 0.0078, 0.7077], ["O", "4e", 0.3685, 0.0153, 0.3411], ["O", "4e", 0.4971, 0.6423, 0.4134]]}}, "values": {"volume_Å3_per_atom": 14.69, "density_g_per_cm3": 5.86, "formation_energy_eV_per_atom": -0.699, "band_gap_eV": 0.83, "least_direct_gap_eV": 0.83, "magnetic_order": "antiferromagnetic", "net_spin_moment_μB_per_formula_unit": 0.0, "largest_atomic_spin_moment_μB": 0.59}, "measured": ["Measured at an unlisted temperature: a = 7.583 Å, b = 10.367 Å, c = 7.413 Å and β = 95.01° (Cao et al., Dalton Transactions, 2015; COD 7035128). The relaxed volume is 1.2% larger. In the measured cell, the relaxed fractional coordinates put every atom within 0.08 Å of its measured place."], "notes_on_the_results": {"notes": ["Relaxed CuHg(SeO₃)₂: space group P2_1/c, 40 atoms in the primitive cell, 14.69 Å³ per atom, 5.86 g/cm³", "Neighbours: Cu has 5 O (4 at 1.92 to 1.95 and 1 at 2.50 Å). Hg has 6 O at 2.22 to 2.73 Å [2 more O at 2.97 to 3.05 Å]. Se1 and Se2 have 3 O at 1.71 to 1.74 Å [SeO₃ trigonal pyramid]. O1 has 1 Se at 1.72 Å and 2 Cu at 1.92 and 2.50 Å. O2 has 1 Se at 1.74 Å and 2 Hg at 2.27 and 2.36 Å. O3 and O5 have 1 Se at 1.72 to 1.74 Å, 1 Cu at 1.94 to 1.95 Å (Se–O–Cu 117 to 119°) and 1 Hg at 2.59 to 2.73 Å. O4 has 1 Se at 1.74 Å, 1 Cu at 1.94 Å (Se–O–Cu 116°) and 1 Hg at 2.39 Å. O6 has 1 Se at 1.71 Å and 1 Hg at 2.22 Å (Se–O–Hg 106°). The shortest Cu–Cu distance is 3.35 Å, Cu–Hg 3.52 Å and Hg–Hg 3.79 Å.", "Formation energy: −0.699 eV per atom, from fcc Cu (space group Fm-3m), solid Hg (space group R-3m), trigonal Se (space group P3_121) and O₂ molecules.", "Magnetism: antiferromagnetic, with no net moment. Spins are parallel out to 5.06 Å, and opposed in all of the Cu–Cu pairs at 5.09 Å and in none at 6.79 Å. The spins form (100) layers 2.8 to 4.7 Å apart, two up and two down. The moments within atomic spheres, whose radii are about 0.4 of each atom's shortest bond and so grow with it, are Cu ±0.59, O1 ±0.08, O3 ±0.08, O4 ±0.06, O5 ±0.08 μB.", "This is the lowest state found from 14 collinear starts. On the structure relaxed from parallel spins, rougher runs with fewer k-points give the states these energies in meV per Cu, by the share of Cu–Cu pairs that are opposed: this order (none at 3.35 Å, none at 5.06 Å and all at 5.09 Å), −3.9; all at 3.35 Å, none at 5.06 Å and all at 5.09 Å, −2.7; none at 3.35 Å, half at 5.06 Å and all at 5.09 Å, −1.6; all at 3.35 Å, half at 5.06 Å and all at 5.09 Å, −0.9; parallel, 0. With the full k-points, and relaxed only where that promised a gain, this state lies 3.9 meV per Cu below parallel spins. Relaxing this order promised next to no gain, so its structure is the one to which the parallel start relaxed. The list leaves out further states, from −0.6 up.", "Band gap (PBEsol): 0.83 eV, direct. That is in the zone of the magnetic cell, which is twice as large as the crystal's primitive cell and folds its bands."]}, "run_times": {"this_calculation": ["The learned potential PET-MAD, first guess at the structure, which DFT may not use (40 atoms): 31 s on 4 vCPUs (AMD EPYC).", "PBEsol single point, 2 runs (40 atoms): 30 s (24 k-points, light settings) and 56 s (16 k-points, spin-polarised) on 4 vCPUs.", "PBEsol single point, 18 runs (spin-polarised): from 13 s (40 atoms, 24 k-points, light settings) to 66 s (80 atoms, 36 k-points) on 16 vCPUs, summing to 9.4 min.", "PBEsol relaxation (40 atoms, 36 k-points, spin-polarised, 8 steps): 1.9 min on 16 vCPUs (Intel Xeon).", "PBEsol single point with band energies, 2 runs (80 atoms, 36 k-points, spin-polarised): 75 s (bands at 18 k-points) and 5.9 min (bands at 74 k-points) on 16 vCPUs.", "Together these used 5.0 vCPU-hours."]}}